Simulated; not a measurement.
{"step": "H2O* → OH* + H*", "covered_by": "Cl*, 8 in the cell, or 7.2 a nm²", "face": "Mo(321)", "about": "Part of a network of reactions for the thermal atomic layer deposition of Mo on itself. The slab was cut from the crystal at rev-vdW-DF2's lattice (a = 3.149 Å), and is 8.2 Å thick, with its lowest 45% of atoms held. It has narrow (110) terraces, between close-packed steps. In rev-vdW-DF2's tests of this slab with Cl, CO and an adatom, a finer k-mesh than the energies' moved an energy of adsorption by up to 0.02 eV (0.9%), a wider cell (where the site was the same) by 0.010 eV (0.5%), and more held layers by 0.007 eV (0.4%), where the percentages are of those energies' mean size.", "method": "Plane-wave PAW DFT in our DFT code. rev-vdW-DF2 made the structures and vibrations, from starts that learned potentials proposed, and r²SCAN+rVV10, optB88-vdW and RPBE are single points on those structures. optB88-vdW is close kin to rev-vdW-DF2, so their agreement shows little. RPBE has no dispersion, so it binds large fragments too weakly, to the slab and to each other. A star marks what is adsorbed. Energies are electronic, with no zero-point energy unless they say so. PET-MAD ran with D3 dispersion. The slab is Mo66, with its lowest 30 atoms held, in a cell of 1.11 nm² by 25 Å, with a dipole correction. Its k-mesh is 2×2 shifted for structures and 3×3 for energies, which are extrapolated from a Gaussian smearing of 0.2 eV. Each energy had a search for lower electronic states. rev-vdW-DF2's also tested for a magnet, and the other methods have spin only where it found one. In a bond or a structure the slab's atoms are marked (s) and the layer's (l), and z is from the slab's highest atom under the layer alone. Atoms count as bonded within 1.22 times the sum of their covalent radii plus 0.1 Å, and hollows of different stacking aren't told apart. Wavenumbers are with the slab held still, so by the reduced mass the stretch of a bond to one of its atoms is too low, by up to about half where that atom is much the lighter. The layer is held still too, so the stretch of a heavy atom's bond to one of its light atoms can be several times too low. The layer's copies are spectators, and whatever the equation names is added to them. Every structure has that same count, which stay whole on the slab but are arranged anew, and its energy is taken against the layer alone, as its own search arranged it, which needn't be the lowest way. What is added can squeeze the spectators into the rest of a small cell, which can cost more than on a wide face at this coverage. Only a metal atom that is added, bare or in a complex, may bond to spectators, and not if one of its ligands is their like. Any other bond to one counts as another species, and so as another step. Whether such a layer would form, or last at a process's temperature, isn't tested here. Each reactant and product is at its lowest found, in a cell of its own with the whole layer.", "the_layer_alone_in_rev-vdW-DF2": {"copies_by_their_bonds": {"Cl to 2 Mo": 5, "Cl to 3 Mo": 3}}, "search": "The learned potential PET-MAD began 18 scans and 40 guesses with the bonds half made, tried tops in 64 further arrangements of the spectators, and refined the lowest. DFT tried 3 of its lowest paths, and a lower one may exist. Moves between sites, of the spectators too, are taken to be faster than the step.", "known_errors": ["Against 15 barriers of small molecules on Ru, Rh, Ir and NiAl, derived from measurements (three are those of functionals that match molecular beams, one of them RPBE), the mean absolute error was 0.41 eV (46% of the mean size) in rev-vdW-DF2, 0.50 (55%) in r²SCAN+rVV10, 0.35 (39%) in optB88-vdW and 0.16 (18%) in RPBE. On average rev-vdW-DF2 put the 7 from the gas 0.56 eV (77%) too low, the 5 splittings on the surface 0.29 eV (31%) too low and the 3 recombinations 0.28 eV (22%) too high. In rev-vdW-DF2, 29 differences between them of over 0.2 eV (0.87 on average) were 58% off, and 86% had the right sign. So rev-vdW-DF2 missed our pass mark (0.2 eV and 25%, with differences under 50% off and 85% right in sign). RPBE met it. Trends between faces are barely tested. No measured case had a halogen, a precursor or a large ligand, or was on Mo or a silicide.", "That check is of clean faces. Among spectators only two values were checked, water's binding among O on Ru and CO's barrier to burning among O on Rh (with 0.44 of a layer, against the measured 0.5), and the mean absolute error was 0.18 eV (20% of the mean size) in rev-vdW-DF2, 0.33 (37%) in r²SCAN+rVV10, 0.18 (21%) in optB88-vdW and 0.27 (30%) in RPBE. These are too few for a pass.", "A lower arrangement may exist. A fragment that is no step's reactant has seldom had such a start.", "Of 161 random states and tops on covered faces, a search twice as long from another seed found one lower by over 0.1 eV for 29 (18%), by 1.12 eV at most, and only a higher one for 25. It found one for 1 of the 2 that had none.", "In 14 random cases with no spin in the narrower cells, VASP's r²SCAN+rVV10 gave the saddles' heights over their two ends within 0.008 eV of this program's on average (1.0% of their mean size), and 0.04 eV at worst."], "outcome": "The top is a saddle that was converged on DFT's forces, with a negative curvature along its mode. DFT relaxations from its two sides gave the structures before and after it. Those could stop at 0.05 eV/Å, so either may be a shelf and no true minimum.", "top_above_the_reactants_eV": {"covered": {"rev-vdW-DF2": 0.29, "r²SCAN+rVV10": 0.34, "optB88-vdW": 0.32, "RPBE": 0.4, "range": "0.11 eV, 33% of their mean size (0.05 eV without RPBE)"}, "clean": {"rev-vdW-DF2": 0.36, "r²SCAN+rVV10": 0.39, "optB88-vdW": 0.38, "RPBE": 0.54}}, "top_above_the_free_molecule_eV": {"covered": {"rev-vdW-DF2": -0.4, "r²SCAN+rVV10": -0.53, "optB88-vdW": -0.36, "RPBE": 0.32, "range": "0.85 eV, 211% of their mean size (0.17 eV without RPBE)", "signs": "differ, but only by RPBE's"}, "clean": {"rev-vdW-DF2": -0.49, "r²SCAN+rVV10": -0.58, "optB88-vdW": -0.47, "RPBE": 0.07}}, "top_above_the_products_eV": {"covered": {"rev-vdW-DF2": 1.6, "r²SCAN+rVV10": 1.77, "optB88-vdW": 1.59, "RPBE": 1.51, "range": "0.26 eV, 16% of their mean size (0.18 eV without RPBE)"}, "clean": {"rev-vdW-DF2": 2.08, "r²SCAN+rVV10": 2.3, "optB88-vdW": 2.15, "RPBE": 2.2}}, "reaction_energy_eV": {"covered": {"rev-vdW-DF2": -1.32, "r²SCAN+rVV10": -1.43, "optB88-vdW": -1.27, "RPBE": -1.11, "range": "0.32 eV, 25% of their mean size (0.16 eV without RPBE)", "signs": "agree"}, "clean": {"rev-vdW-DF2": -1.72, "r²SCAN+rVV10": -1.91, "optB88-vdW": -1.76, "RPBE": -1.67}}, "rise_of_the_top_from_the_clean_face_eV": {"rev-vdW-DF2": 0.09, "r²SCAN+rVV10": 0.06, "optB88-vdW": 0.1, "RPBE": 0.25, "range": "0.19 eV, 152% of their mean size (0.04 eV without RPBE)", "signs": "agree"}, "rates": {"about": "By transition-state theory, at kT/h over the highest in free energy of the top and the two sides, with no tunnelling, diffusion or count of equivalent paths. Where two fragments meet, a constant is per site, and is to be multiplied by both coverages. The adsorbate's atoms vibrate harmonically on a rigid slab, with imaginary modes and those under 50 cm⁻¹ raised to that, which understates the entropy of what is loosely bound. They leave out the layer's own vibrations and the entropy of its arrangements.", "°C": [200, 300, 400], "forward": {"rev-vdW-DF2_zero_point_change_to_the_top_eV": -0.18, "rev-vdW-DF2_prefactor_over_the_top_at_300_°C_per_s": "3.7e+12", "log10_rate_constant_per_s": {"rev-vdW-DF2": [11.4, 11.6, 11.8], "r²SCAN+rVV10": [10.8, 11.1, 11.3], "optB88-vdW": [11.0, 11.3, 11.5], "RPBE": [10.2, 10.6, 10.9], "range": [1.2, 1.0, 0.9], "range_without_RPBE": [0.6, 0.5, 0.5]}}, "backward": {"rev-vdW-DF2_zero_point_change_to_the_top_eV": -0.1, "rev-vdW-DF2_prefactor_over_the_top_at_300_°C_per_s": "1.4e+13", "log10_rate_constant_per_s": {"rev-vdW-DF2": [-3.0, -0.1, 1.9], "r²SCAN+rVV10": [-4.8, -1.6, 0.6], "optB88-vdW": [-2.9, 0.0, 2.0], "RPBE": [-2.0, 0.7, 2.7], "range": [2.8, 2.3, 2.1], "range_without_RPBE": [1.9, 1.6, 1.4]}}, "from_the_gas": {"about": "Of an ideal gas that is trapped at every collision, and then either leaves or takes this step, on 15 sites a nm². It assumes a free way to where the path begins, which may be a ready hole in the layer, so the real chance may be orders of magnitude lower.", "collisions_per_site_and_s_at_10_Pa": [19000.0, 17000.0, 16000.0], "log10_chance_per_collision_if_the_way_in_is_free": {"rev-vdW-DF2": [0.0, 0.0, -0.1], "r²SCAN+rVV10": [0.0, 0.0, 0.0], "optB88-vdW": [0.0, -0.1, -0.2], "RPBE": [-5.5, -5.1, -4.7], "range": [5.5, 5.1, 4.7], "range_without_RPBE": [0.0, 0.1, 0.2]}}}, "in_rev-vdW-DF2": {"apart": {"H2O*": "O to 2 Mo", "H*": "H to 3 Mo", "OH*": "O to 2 Mo"}, "along_the_path": {"before": {"eV_against_the_top_on_the_structures_mesh": -0.29, "parting_O1–H3_Å": 1.0, "bonded": "O to 2 Mo"}, "top": {"eV_against_the_top_on_the_structures_mesh": 0.0, "parting_O1–H3_Å": 1.28, "bonded": "O to 2 Mo"}, "after": {"eV_against_the_top_on_the_structures_mesh": -1.62, "parting_O1–H3_Å": 3.02, "bonded": "O to 2 Mo; H to 3 Mo"}}, "at_the_top": {"bonds_to_the_slab_Å": {"O1–Mo(s)": [2.25, 2.26]}, "own_bonds_Å": {"O1–H2": 0.98}, "bader_charge_e": -0.37, "bader_charges_e": {"O1": -1.12, "H2": 0.57, "H3": 0.18}, "work_function_eV": {"the_layer_alone": 5.08, "with_it": 4.89}, "wavenumbers_cm-1": "1405i 209 242 395 549 709 729 1119 3467", "to_the_nearest_spectators_Å": ["H3–Cl(l) 2.92", "O1–Cl(l) 3.18", "O1–Cl(l) 3.25"], "structure_Å": "O1 0.00 0.00 1.03; H2 0.04 0.11 2.01; H3 0.67 0.85 0.34; Mo(s) -1.95 -0.16 -0.09; Mo(s) 0.09 -1.93 -0.12; Cl(l) -0.89 3.28 0.73; Cl(l) -2.99 0.48 1.99; Cl(l) 0.68 -3.03 1.98"}}, "doubts": ["The barrier to getting through the layer from the gas has no estimate here, and may be what limits this step."], "run_times": ["a search for a fragment's layers with the learned potential PET-MAD (84 atoms): 1,745 s on 16 vCPUs (AMD EPYC).", "anneals by molecular dynamics, and relaxations with a learned potential, and not DFT (74 atoms): 164 s on one shared H100.", "relaxations with a learned potential, and not DFT (74 atoms): 1 s on one shared H100.", "rev-vdW-DF2 relaxation of a slab in our DFT code, 5 runs (74 atoms): 60 to 108 s each on 16 vCPUs (AMD EPYC).", "rev-vdW-DF2 single point on a slab in our DFT code, with a search for lower electronic states, 3 runs (74 to 77 atoms): 23 to 435 s each on 16 vCPUs (AMD EPYC).", "a search for a fragment's poses with the learned potential PET-MAD (69 atoms): 110 s on 16 vCPUs (AMD EPYC).", "a search for a step's saddles with the learned potential PET-MAD, 2 runs (69 to 77 atoms): 756 to 952 s each on 16 vCPUs (AMD EPYC).", "a search for a fragment's poses among spectators with the learned potential PET-MAD (77 atoms): 490 s on 16 vCPUs (Intel Xeon).", "rev-vdW-DF2 search for a saddle and its ends in our DFT code, with the learned potential PET-MAD choosing the steps (77 atoms): 1,277 s on 16 vCPUs (Intel Xeon).", "r²SCAN+rVV10 single point on a slab in our DFT code, with a search for lower electronic states, 2 runs (74 to 77 atoms): 127 to 201 s each on 16 vCPUs (AMD EPYC).", "optB88-vdW single point on a slab in our DFT code, with a search for lower electronic states, 2 runs (74 to 77 atoms): 66 to 78 s each on 16 vCPUs (AMD EPYC).", "RPBE single point on a slab in our DFT code, with a search for lower electronic states, 2 runs (74 to 77 atoms): 65 to 186 s each on 16 vCPUs (AMD EPYC, Intel Xeon).", "rev-vdW-DF2 force constants of an adsorbate by finite differences in our DFT code (77 atoms): 294 s on 16 vCPUs (AMD EPYC)."]}